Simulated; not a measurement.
{"formula": "Pb4O(PO4)2", "space_group": "P2_1/c", "property": "band gap", "method": {"name": "HSE06, without phonons or spin–orbit coupling, but for the values that name the coupling", "program": "dft", "known_error": "In our tests on 56 compounds of Tl, Pb or Bi, HSE06 without spin–orbit coupling missed the measured gap by 0.5 eV on average, and was usually too wide."}, "notes": ["HSE06's band edges were sought on its k-mesh, at points where the ground state's bands lie at or near their edges, and where its own levels pointed to a narrower gap. So a place that symmetry doesn't fix is usually taken from those bands, and is only rough.", "The change that spin–orbit coupling makes to the gap is from HSE06 made self-consistent with it.", "HSE06's band edges weren't searched for again with the coupling, so its gap with that may really be narrower.", "In our tests on 16 gaps under 4 eV, HSE06 with the coupling was 0.2 eV narrower than measured on average, and it can be 1 eV narrower in an ionic crystal.", "Coordinates of k are in the reciprocal axes of the conventional cell."], "caution": "The crystal's structure or ground state is in some doubt; see the notes after the results.", "values": {"band_gap_eV": 4.41, "gap_type": "indirect", "valence_top_at": "near k = (0, 0.43, 0)", "conduction_bottom_at": "zone-boundary point k = (0.5, 0, 0)", "least_direct_gap_eV": 4.58, "least_direct_gap_at": "zone-boundary point k = (0.5, 0, 0)", "band_gap_with_spin_orbit_eV": 4.17, "least_direct_gap_with_spin_orbit_eV": 4.34}, "structure": {"cell": {"a": 9.498, "b": 7.172, "c": 14.604, "beta": 104.48}, "sites": [["Pb", "4e", 0.0355, 0.1998, 0.3516], ["Pb", "4e", 0.2827, 0.5138, 0.6123], ["Pb", "4e", 0.3144, 0.5027, 0.0849], ["Pb", "4e", 0.3263, 0.7281, 0.3315], ["P", "4e", 0.0324, 0.7065, 0.4028], ["P", "4e", 0.3689, 0.2338, 0.8136], ["O", "4e", 0.0279, 0.005, 0.11], ["O", "4e", 0.0669, 0.7254, 0.8089], ["O", "4e", 0.0801, 0.1684, 0.5702], ["O", "4e", 0.1805, 0.7149, 0.4762], ["O", "4e", 0.2322, 0.7111, 0.1735], ["O", "4e", 0.2544, 0.1016, 0.838], ["O", "4e", 0.2932, 0.0779, 0.2811], ["O", "4e", 0.4277, 0.1438, 0.7336], ["O", "4e", 0.5009, 0.7409, 0.0999]], "relaxed_in": "r²SCAN", "starting_structure": "a measured one from the Crystallography Open Database"}, "ground_state": {"method": "r²SCAN", "program": "dft", "energy_above_hull_meV_per_atom": 0, "band_gap_eV": 3.71, "band_gap_with_spin_orbit_eV": 3.46, "magnetic_order": "none"}, "notes_on_the_results": {"notes": ["The remaining notes are on the crystal's structure and ground state.", "The ground state's band edges weren't searched for again with spin–orbit coupling, so its gap with that may be too wide."]}, "run_times": {"this_property": ["HSE06 single point with band energies, 2 runs (60 atoms, 9 k-points): 35 s (bands at 2 k-points) and 48 s (bands at 8 k-points) on 32 vCPUs (AMD EPYC).", "HSE06+SOC single point with band energies (60 atoms, 9 k-points, bands at 2 k-points): 12 min on 32 vCPUs (Intel Xeon).", "Together these used 7.1 vCPU-hours."]}}